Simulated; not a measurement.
{"material": "amorphous HfSiO₄", "defect": "holes trapped by the film itself, singly and as a closed-shell pair", "method": "These results are calculated by density functional theory, in the hybrid HSE06 unless a key names another functional. The film is modelled by 6 periodic cells, with no surface, which were chosen from 8 for a low energy, a wide gap and few dangling bonds. First the learned potential PET-MAD-S 1.6 quenched them from the melt at about 70 K/ps, with springs to keep hot anions from pairing. r²SCAN then aged each by keeping whichever of over 100 local disturbances lowered it, and r²SCAN+rVV10 relaxed it to zero stress. Plain r²SCAN then relaxed its atoms once more. Each site is one cell, with the deepest trap that was found in it at each charge. A pair can lie elsewhere than a single carrier, or switch several bonds, so U needn't be one trap's. Our plane-wave PAW DFT code relaxed each charge at fixed volume and spin, first in r²SCAN (500 eV) from distorted starts and from the neighbouring charges' structures, and then in HSE06 (450 eV) from the best of those, at Γ. Spin–orbit coupling and zero-point motion are left out. Charged cells have Kumagai and Oba's correction, and vertical levels that of Gake et al., both in our own code, with the film's dielectric constants from perturbation theory in r²SCAN, at Γ in one to three of its cells.", "known_error": "In our tests, mostly on vacancies, H and main-group guests in oxides and nitrides, a site's thermodynamic level in HSE06 moved by 0.05 eV in VASP at the same structures (root mean square), by 0.2 in a cell four times as large, and by 0.2 with 60% more starts, which moved a mean of six sites by 0.1. Most hardly moved, and a few by 1 eV or more. Those starts moved HSE06's vertical levels by 0.4 eV, and formation energies in both HSE06 and r²SCAN by 0.2, apart from two sites in Si₃N₄. Where we compared them, HSE06's gaps of such cells lay from about 1.5 eV under measured ones (SiO₂ and AlN) to about 1 over (Nb₂O₅), so whether a level near an edge is in a real film's gap isn't settled.", "check_against_measurements": "In HSE06, eleven vertical levels in amorphous oxides were 0.9 eV from measured absorption, photoemission and detrapping energies (root mean square), which misses our bar of 0.6, though an absorption also has the attraction that these leave out. The error in a change was 1.2 eV, against 2.1 for predicting none. HSE06's thermodynamic levels in two silicate glasses failed against redox potentials in melts: under 80% of pairs were in order, and changes were worse than predicting none. A melt compensates each charge and these cells don't, and the errors follow the defect's charge, by about 1 eV for each unit.", "definitions": "A level is the Fermi level at which two relaxed charges are equal in energy, whatever barrier lies between them. A vertical level keeps the atoms of its first charge, and has no attraction between electron and hole. Each method's edges are its own highest filled and lowest empty levels of the same cell with nothing added. They can be tail states, and they and the film's own traps can lie on the miscoordinated atoms that a fast quench leaves. U is the level at which a charge gains an electron less that at which it loses one. A carrier counts as spread if under about half of it lies in a sphere of 15 atoms' volume. So small a cell can't hold a shallow, hydrogen-like state. A state with no unpaired electron is spin-restricted. Each method has its own state of each charge, which is the lowest that it found, except that one with a spread carrier has to be 0.7 eV lower to count. Charges that weren't tried can be lower, as the film itself can trap further carriers. A bond is any contact within 0.45 Å of the covalent radii's sum that no third atom bridges at over 80°. An atom's spin or share is that in its Voronoi cell.", "charges_tried": ["+2", "+1", "0"], "site": "5 of 6", "the_host_cells_atoms_by_number_of_bonds_in_r2scan": {"Hf": {"5": 5, "6": 9, "7": 4}, "O": {"2": 40, "3": 29, "4": 3}, "Si": {"4": 18}}, "structure_before_relaxing_made_from_the_r2scan_host": {"lattice_angstrom": [[11.917, 0.089, -0.048], [0.1, 10.959, -0.023], [-0.044, -0.022, 11.707]], "positions_angstrom": {"Hf1": [8.77, 1.28, 11.3], "Hf2": [3.52, 7.93, 1.06], "Hf3": [5.63, 10.28, 0.23], "Hf4": [7.26, 10.35, 9.0], "Hf5": [11.68, 1.98, 4.82], "Hf6": [3.83, 9.63, 4.35], "Hf7": [6.43, 8.06, 6.2], "Hf8": [4.87, 8.41, 9.19], "Hf9": [7.52, 6.52, 8.94], "Hf10": [10.15, 3.34, 2.2], "Hf11": [7.11, 8.44, 2.9], "Hf12": [7.24, 3.29, 9.19], "Hf13": [11.33, 5.19, 5.19], "Hf14": [0.29, 3.2, 10.49], "Hf15": [1.76, 10.79, 9.39], "Hf16": [8.92, 8.49, 11.28], "Hf17": [0.06, 0.48, 0.44], "Hf18": [10.35, 4.05, 7.98], "O19": [3.36, 3.97, 8.41], "O20": [3.06, 6.53, 9.05], "O21": [10.43, 0.71, 10.25], "O22": [10.52, 1.32, 3.08], "O23": [12.01, 10.23, 8.63], "O24": [5.75, 6.94, 8.07], "O25": [9.33, 9.65, 9.22], "O26": [10.73, 4.71, 10.14], "O27": [1.11, 6.04, 4.98], "O28": [8.04, 8.33, 4.79], "O29": [8.25, 10.84, 2.82], "O30": [1.53, 7.56, 7.08], "O31": [10.36, 8.79, 5.96], "O32": [9.82, 6.41, 4.9], "O33": [5.85, 2.89, 10.71], "O34": [8.52, 4.91, 8.46], "O35": [10.9, 3.3, 6.06], "O36": [6.68, 6.6, 2.67], "O37": [0.69, 7.6, 9.62], "O38": [2.1, 0.93, 7.92], "O39": [6.04, 6.36, 5.38], "O40": [10.88, 8.17, 11.49], "O41": [10.05, 0.55, 7.5], "O42": [5.52, 9.01, 1.8], "O43": [1.62, 1.9, 5.44], "O44": [7.21, 8.32, 9.88], "O45": [6.12, 0.85, 1.35], "O46": [4.07, 4.96, 10.86], "O47": [11.17, 2.48, 0.46], "O48": [8.79, 6.39, 10.75], "O49": [5.72, 9.12, 4.58], "O50": [7.51, 0.25, 7.24], "O51": [1.34, 0.48, 1.91], "O52": [11.59, 3.72, 3.56], "O53": [8.39, 8.41, 1.4], "O54": [8.7, 1.75, 5.4], "O55": [8.72, 2.66, 7.79], "O56": [5.89, 9.38, 7.68], "O57": [8.45, 2.06, 1.49], "O58": [3.17, 10.62, 5.87], "O59": [5.26, 4.59, 3.55], "O60": [1.71, 7.49, 0.34], "O61": [3.64, 10.64, 0.53], "O62": [10.53, 9.63, 3.43], "O63": [11.61, 11.06, 5.31], "O64": [3.98, 2.03, 6.62], "O65": [7.8, 10.4, 11.31], "O66": [11.17, 5.58, 7.12], "O67": [5.84, 3.29, 7.88], "O68": [8.3, 7.44, 7.07], "O69": [1.64, 4.57, 10.28], "O70": [4.63, 8.21, 11.17], "O71": [11.74, 2.81, 8.69], "O72": [3.7, 0.37, 3.22], "O73": [0.91, 9.76, 11.18], "O74": [3.19, 7.84, 5.03], "O75": [5.96, 4.7, 0.99], "O76": [5.39, 10.35, 9.91], "O77": [4.39, 4.5, 6.05], "O78": [10.21, 10.81, 1.0], "O79": [7.63, 1.3, 9.68], "O80": [8.87, 3.71, 3.67], "O81": [2.84, 9.01, 8.9], "O82": [6.82, 2.05, 3.62], "O83": [2.78, 9.19, 2.49], "O84": [6.51, 5.19, 10.09], "O85": [8.66, 3.46, 10.85], "O86": [9.91, 4.9, 1.0], "O87": [6.94, 3.88, 5.46], "O88": [0.75, 8.63, 4.77], "O89": [1.23, 1.33, 10.74], "O90": [4.13, 6.35, 1.94], "Si91": [8.7, 1.27, 6.96], "Si92": [7.29, 1.24, 2.34], "Si93": [7.84, 2.89, 4.58], "Si94": [0.51, 8.15, 11.15], "Si95": [2.66, 1.13, 6.41], "Si96": [5.55, 4.38, 11.16], "Si97": [5.65, 4.84, 5.11], "Si98": [10.5, 10.73, 8.84], "Si99": [9.23, 7.66, 5.71], "Si100": [9.9, 10.86, 2.62], "Si101": [9.46, 4.92, 11.15], "Si102": [11.31, 9.56, 4.89], "Si103": [1.93, 7.63, 8.61], "Si104": [4.38, 3.44, 7.26], "Si105": [5.5, 5.56, 2.29], "Si106": [2.92, 10.8, 1.99], "Si107": [3.04, 4.97, 9.63], "Si108": [1.69, 7.47, 5.45]}}, "gap_in_hse06_ev": 5.92, "gap_in_r2scan_ev": 4.71, "levels": [{"charges": "+2/+1", "above_valence_edge_in_hse06_ev": 0.44, "below_conduction_edge_in_hse06_ev": 5.48, "above_valence_edge_in_r2scan_ev": -0.6}, {"charges": "+1/0", "above_valence_edge_in_hse06_ev": 0.64, "below_conduction_edge_in_hse06_ev": 5.28, "above_valence_edge_in_r2scan_ev": -0.08}, {"charges": "+2/0", "above_valence_edge_in_hse06_ev": 0.54, "below_conduction_edge_in_hse06_ev": 5.38, "above_valence_edge_in_r2scan_ev": -0.34}], "vertical_levels": [{"from_charge": "+2", "to_charge": "+1", "above_valence_edge_in_hse06_ev": 5.11, "below_conduction_edge_in_hse06_ev": 0.81}, {"from_charge": "+1", "to_charge": "0", "above_valence_edge_in_hse06_ev": 2.49, "below_conduction_edge_in_hse06_ev": 3.43}], "u_by_charge_in_hse06_ev": {"+1": 0.21}, "states_in_hse06": [{"charge": "+2", "unpaired_electrons": 0, "carriers": "bound", "lowest_of_the_charges_tried_at_fermi_levels": "below 0.44 eV", "correction_included_in_hse06_ev": 0.79, "new_bonds_between_anions": ["O32–O66 at 1.46 Å"], "trapped_pairs": [{"what": "two holes, in a new bond", "mainly_on": [{"atom": "O32", "bonds": "O at 1.46, Si at 1.70, Hf at 2.16 Å"}, {"atom": "O66", "bonds": "O at 1.46, Hf at 2.21, Hf at 2.21 Å"}]}], "unpaired_electrons_tried_in_either_method": [0], "starts": {"HSE06": 2, "r²SCAN": 18}, "largest_force_ev_per_angstrom": 0.027, "relaxed_positions_of_atoms_that_moved_over_0.15_angstrom": {"Hf2": [3.22, 7.66, 0.96], "Hf3": [5.64, 10.57, 0.33], "Hf5": [11.85, 1.93, 4.82], "Hf6": [3.82, 9.48, 4.24], "Hf10": [10.37, 3.26, 2.05], "Hf13": [11.17, 5.0, 4.75], "Hf14": [0.26, 3.06, 10.35], "Hf15": [1.74, 10.65, 9.24], "Hf17": [0.11, 0.32, 0.33], "O19": [3.5, 3.8, 8.41], "O20": [3.01, 6.34, 8.97], "O27": [0.82, 6.05, 4.8], "O28": [8.07, 8.19, 4.88], "O29": [8.33, 10.98, 2.87], "O30": [1.53, 7.33, 6.97], "O32": [9.66, 6.23, 5.67], "O35": [11.18, 3.48, 6.01], "O37": [0.69, 7.5, 9.49], "O38": [2.06, 0.79, 7.78], "O39": [5.94, 6.39, 5.5], "O40": [10.81, 8.27, 11.29], "O42": [5.76, 9.26, 1.77], "O43": [1.78, 1.74, 5.3], "O45": [6.28, 1.13, 1.37], "O47": [11.28, 2.39, 0.4], "O52": [11.83, 3.63, 3.42], "O53": [8.53, 8.39, 1.51], "O54": [8.87, 1.94, 5.46], "O57": [8.66, 2.16, 1.51], "O58": [3.25, 10.42, 5.83], "O60": [1.42, 7.21, 0.3], "O61": [3.71, 11.01, 0.54], "O64": [4.08, 1.83, 6.64], "O66": [10.64, 5.9, 6.7], "O67": [5.97, 3.12, 7.82], "O68": [8.19, 7.69, 7.31], "O69": [1.64, 4.37, 10.14], "O70": [4.33, 8.18, 11.21], "O71": [11.61, 2.82, 8.54], "O73": [1.05, 9.61, 11.11], "O74": [3.07, 7.68, 4.81], "O77": [4.51, 4.3, 6.02], "O80": [9.31, 3.96, 3.82], "O81": [2.84, 8.88, 8.77], "O82": [7.13, 2.36, 3.6], "O83": [2.85, 9.16, 2.25], "O86": [10.11, 4.86, 0.92], "O87": [7.18, 4.12, 5.45], "O89": [1.18, 1.2, 10.56], "Si92": [7.46, 1.41, 2.38], "Si93": [8.12, 3.13, 4.61], "Si94": [0.45, 8.04, 11.01], "Si95": [2.77, 0.95, 6.34], "Si99": [9.14, 7.82, 6.01], "Si103": [1.95, 7.47, 8.5], "Si104": [4.49, 3.25, 7.24], "Si107": [3.06, 4.81, 9.56], "Si108": [1.59, 7.37, 5.34]}}, {"charge": "+1", "unpaired_electrons": 1, "carriers": "bound", "lowest_of_the_charges_tried_at_fermi_levels": "above 0.44 eV and below 0.64 eV", "correction_included_in_hse06_ev": 0.16, "atoms_with_most_spin": [{"atom": "O56", "spin": 0.53, "bonds": "Hf at 2.09, Hf at 2.13, Hf at 2.26 Å"}, {"atom": "O24", "spin": 0.46, "bonds": "Hf at 2.09, Hf at 2.13, Hf at 2.25 Å"}], "other_minima": [{"uncorrected_energy_over_this_in_hse06_ev": 0.07, "unpaired_electrons": 1}], "unpaired_electrons_tried_in_either_method": [1], "starts": {"HSE06": 6, "r²SCAN": 11}, "largest_force_ev_per_angstrom": 0.027, "relaxed_positions_of_atoms_that_moved_over_0.15_angstrom": {"Hf7": [6.46, 7.98, 6.07], "Hf8": [4.76, 8.42, 9.31], "O24": [5.77, 7.1, 8.03], "O56": [5.95, 9.18, 7.71]}}, {"charge": "0", "unpaired_electrons": 0, "lowest_of_the_charges_tried_at_fermi_levels": "above 0.64 eV", "unpaired_electrons_tried_in_either_method": [0], "starts": {"HSE06": 2, "r²SCAN": 4}, "largest_force_ev_per_angstrom": 0.034}]}